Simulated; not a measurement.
{"formula": "SrSnO3", "space_group": "Pnma", "property": "core-level binding energy in X-ray photoemission", "of": {"line": "O 1s"}, "method": {"name": "HSE06 without the valence electrons' spin–orbit coupling, with a core electron taken out of one atom in a supercell of 80 atoms, and the valence electrons relaxed (ΔSCF)", "program": "dft", "known_error": "In our tests without moments, this calculation in HSE06 missed 25 measured lines of B to Ti by 0.45 eV on average, mostly on the low side."}, "notes": ["The hole leaves the supercell charged. The DFT code adds 0.51 eV for its periodic images, with the electrons' permittivity of 4.0 that it gives in r²SCAN.", "Counted from the valence band's top, an energy tells as much of that top as of the atom's charge, and a spectrum that is counted from the Fermi level would lie higher.", "The sites of O are numbered as the structure lists them, and a value without a site is the mean over its atoms.", "The energies are the calculation's own, with no measured line to set their scale. In the supercell, the DFT code's search for a lower state of the electrons was off. Satellites, vibrations and surfaces are left out.", "The remaining notes are on the crystal's structure and ground state.", "The gap in r²SCAN is typically 20 to 30% too narrow, by our tests."], "structure": {"cell": {"a": 5.73, "b": 8.087, "c": 5.721}, "sites": [["Sr", "4c", 0.0268, 0.25, 0.4944], ["Sn", "4a", 0, 0, 0], ["O", "4c", 0.4865, 0.25, 0.5673], ["O", "8d", 0.2178, 0.5354, 0.7174]], "relaxed_in": "r²SCAN", "starting_structure": "a measured one from the Crystallography Open Database"}, "values": {"binding_energy_from_the_valence_band_top_eV": 526.38, "binding_energy_from_the_valence_band_top_by_site_eV": {"O1": 526.39, "O2": 526.38}, "counted_from": "the valence band's top"}, "ground_state": {"method": "r²SCAN", "program": "dft", "energy_above_hull_meV_per_atom": 0, "magnetic_order": "none"}, "notes_on_the_results": {"notes": ["The same calculation in plain r²SCAN gives a mean of 527.86 eV. Part of that difference is the core's own, and alike in all of the element's crystals."]}, "run_times": {"this_property": ["HSE06 single point (20 atoms, 16 k-points): 15 s on 16 vCPUs (AMD EPYC).", "r²SCAN DFPT permittivity and Born charges with their ground state (20 atoms, 72 k-points, further k-points of its own for the field's response): 18 s on 16 vCPUs (AMD EPYC).", "pydefect, image-charge correction: 1 s on 4 vCPUs (Intel Xeon).", "HSE06 ΔSCF core-level binding energy from a ground state and a spin-polarised core-hole run, 2 runs (80 atoms, 4 k-points): 21 to 29 min each on 32 vCPUs (AMD EPYC).", "r²SCAN single point (20 atoms, 16 k-points): 4 s on 4 vCPUs (AMD EPYC).", "r²SCAN ΔSCF core-level binding energy from a ground state and a spin-polarised core-hole run, 2 runs (80 atoms, 4 k-points): 42 to 45 s each on 16 vCPUs (AMD EPYC).", "Together these used 28 vCPU-hours."]}}